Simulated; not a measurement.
{"formula": "BaSrMn2O5", "space_group": "P4/mmm", "property": "electric field gradients and quadrupole couplings", "method": {"name": "r²SCAN+U (U = 1.7 eV on Mn)", "program": "dft", "known_error": "In our tests on 74 crystals, none a known magnet or with a U, 83 quadrupole couplings lay typically 10% from the measured ones, but small ones can be far off, and in four salts with nearly degenerate d orbitals Fe's Mössbauer splittings were mostly 1.6 to 3 times too large."}, "notes": ["The gradients are for atoms at rest. Vzz is the tensor's principal value of largest size. A coupling is the size of eQVzz/h, for the isotope's tabulated quadrupole moment Q (Stone, IAEA, INDC(NDS)-0833, 2021). A site's number counts its element's sites in the structure's order.", "The gradients are those of the magnetic state, whose order, uneven filling of the orbitals or slight distortion can give a site a gradient or an asymmetry that the structure's symmetry forbids. Where it makes a site's atoms differ, the largest is given. An NQR line leaves out the hyperfine field of that order, which would split it.", "The remaining notes are on the crystal's structure and ground state.", "In our tests on oxides, the gap in r²SCAN with a U missed measured ones by 0.5 eV on average, and was about as often too wide as too narrow.", "r²SCAN+U can choose the wrong magnetic order, or give one to a crystal that really has none."], "caution": "The crystal's structure or ground state is in some doubt; see the notes after the results.", "values": {"sites": {"Ba": {"Vzz_1e21_V_per_m2": 6.88, "asymmetry": 0.0, "isotope": "137Ba", "quadrupole_coupling_size_MHz": 39.3, "highest_NQR_line_MHz": 19.6}, "Sr": {"Vzz_1e21_V_per_m2": -8.08, "asymmetry": 0.0, "isotope": "87Sr", "quadrupole_coupling_size_MHz": 59.6, "highest_NQR_line_MHz": 9.93}, "Mn": {"Vzz_1e21_V_per_m2": -4.78, "asymmetry": 0.0, "Vzz_axis": "along c (towards a neighbouring O)", "isotope": "55Mn", "quadrupole_coupling_size_MHz": 38.2, "highest_NQR_line_MHz": 11.5}, "O1": {"Vzz_1e21_V_per_m2": 6.36, "asymmetry": 0.0, "isotope": "17O", "quadrupole_coupling_size_MHz": 3.94, "highest_NQR_line_MHz": 1.18}, "O2": {"Vzz_1e21_V_per_m2": 9.64, "asymmetry": 0.62, "isotope": "17O", "quadrupole_coupling_size_MHz": 5.97, "highest_NQR_line_MHz": 1.68}}}, "structure": {"cell": {"a": 3.866, "c": 7.925}, "sites": [["Ba", "1a", 0, 0, 0], ["Sr", "1b", 0, 0, 0.5], ["Mn", "2h", 0.5, 0.5, 0.2542], ["O", "1c", 0.5, 0.5, 0], ["O", "4i", 0, 0.5, 0.2871]], "relaxed_in": "r²SCAN+U (U = 1.7 eV on Mn)", "starting_structure": "a calculated one from the Alexandria database"}, "ground_state": {"method": "r²SCAN+U", "program": "dft", "energy_above_hull_meV_per_atom": 29, "magnetic_order": "antiferromagnetic"}, "notes_on_the_results": {"notes": ["By Löwdin's projections, Mn's d orbitals hold 5.09 electrons, and dxy + dx²−y² − (dxz + dyz)/2 − dz² is −0.45, with z along the axis of Vzz. These counts move charge from anions to cations, so they compare only between sites with like neighbours, and to about 0.03 electron. A positive imbalance makes Vzz more positive, but uneven p orbitals, which aren't counted, often outweigh it.", "The remaining notes are on the crystal's structure and ground state.", "The electrons with a U may settle in several states, and this is the lowest that a search found in this cell."]}, "run_times": {"this_property": ["r²SCAN+U single point with electric field gradients (18 atoms, 192 k-points, spin-polarised): 13 s on 16 vCPUs (AMD EPYC).", "r²SCAN+U single point (18 atoms, 192 k-points, spin-polarised): 17 s on 16 vCPUs (AMD EPYC).", "Together these used 8.0 vCPU-minutes."]}}